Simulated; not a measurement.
{"material": "amorphous La₀.₉Sc₀.₁O₁.₀₉N₀.₂₇ on 4H-SiC", "family": "amorphous insulators on GaN and silicon carbide", "design": {"channel": "4H-SiC", "host": "La", "guest": "Sc", "share": 0.1, "nitrogen": 0.2}, "what": "one cell of amorphous La₀.₉Sc₀.₁O₁.₀₉N₀.₂₇", "formula": "La35Sc4N11O42", "method": "Quenched from the melt with the learned potential PET-MAD, which also gave the vibrations, and relaxed with its cell in r²SCAN (our DFT code). The gap with vibrations is from one snapshot, so its difference from the gap at rest is noisy. A gap is at Γ. It passes over one filled level for every 20 anions, and up to as many empty ones that are spread over fewer than ten atoms. The optical permittivity is from r²SCAN in VASP.", "check_against_measurements": {"summary": "Barriers for holes were compared with 18 photoemission values from three groups, mostly of simple oxides on GaN. A change of insulator within one group's values was 0.63 eV off, against 1.03 eV for predicting no change, but among the metal oxides alone it was hardly better than predicting no change. Barriers for electrons failed the same check (1.6 eV off, no better than no change), and oxynitrides, the interface's own dipole and the other properties are unchecked.", "properties": {"barrier for holes": {"bar": "missed, with an error in a change of 0.63 eV, where 0.5 was allowed and predicting no change gives 1.03", "least_change_taken_as_resolved": "0.65 eV"}}, "failed": {"barrier for electrons": "an error in a change of 1.63 eV, against a bar of 0.50 and 1.60 for predicting no change"}}, "known_limit": "Against 12 measured cases on GaN and SiC, ten of this method's conduction edges were within about 0.8 eV, as often high as low. MgO's was about 3 eV too low, and that of an oxide of Al and Ti 1.5 eV too high. So a change in the barrier for electrons between insulators was no better than predicting none.", "caveats": ["By our own rule, a cell is partly crystallised if its cations' strongest Bragg peak is over half a perfect crystal's. Glassy ones have 0.15 to 0.4 of it, and some lie between.", "The hybrid's gaps of these glasses can miss those of real films by about 2 eV either way. Silica's is 9.9 eV against a measured 8.9 (Afanas'ev and Stesmans, 2000), and MgO's barriers on GaN are 2.3 eV for holes and 0.1 for electrons, against a measured 1.2 and 2.8 (Supardan and colleagues, 2019)."], "quench_ps": 13.8, "partly_crystallised": false, "density_g_cm3": 5.836, "optical_permittivity_zz": 4.726, "gap_ev": {"r2scan": 2.447, "hse06": 3.197, "dielectric_dependent_pbe0": 3.644, "dielectric_dependent_pbe0_with_vibrations": 3.542}, "cations": {"La": {"anions_around": 5.857, "median_bond_angstrom": 2.466}, "Sc": {"anions_around": 4.5, "median_bond_angstrom": 2.059}}, "largest_force_left_ev_angstrom": 0.043, "structure_from_learned_potential": {"lattice_angstrom": [[11.841, 0.0, 0.0], [0.0, 11.841, 0.0], [0.0, 0.0, 11.841]], "sites_fractional": [["O", 0.7801, 0.7553, 0.6324], ["La", 0.9473, 0.4894, 0.3022], ["O", 0.4654, 0.248, 0.7926], ["O", 0.9224, 0.0516, 0.2514], ["O", 0.9452, 0.9648, 0.4849], ["O", 0.1163, 0.5, 0.45], ["O", 0.1756, 0.8633, 0.5472], ["La", 0.2676, 0.5478, 0.3398], ["La", 0.0671, 0.9193, 0.9135], ["La", 0.4409, 0.2519, 0.1582], ["N", 0.9851, 0.2949, 0.0528], ["N", 0.1679, 0.3218, 0.8232], ["La", 0.0259, 0.8742, 0.324], ["La", 0.8674, 0.4647, 0.9674], ["O", 0.8006, 0.4525, 0.1568], ["N", 0.0129, 0.6, 0.9353], ["O", 0.9453, 0.0535, 0.9932], ["La", 0.0561, 0.3499, 0.5646], ["O", 0.2459, 0.2539, 0.153], ["La", 0.6383, 0.7184, 0.8734], ["La", 0.4519, 0.618, 0.6212], ["O", 0.4412, 0.4967, 0.7761], ["O", 0.1868, 0.0473, 0.0103], ["N", 0.7113, 0.2107, 0.304], ["O", 0.0152, 0.84, 0.1203], ["La", 0.5342, 0.7485, 0.1925], ["N", 0.459, 0.1699, 0.3269], ["O", 0.248, 0.5492, 0.9758], ["La", 0.3031, 0.1444, 0.8729], ["O", 0.4258, 0.0025, 0.7917], ["La", 0.1613, 0.3863, 0.0482], ["La", 0.7772, 0.4895, 0.6405], ["La", 0.5301, 0.0655, 0.6367], ["N", 0.4259, 0.6821, 0.3848], ["O", 0.6923, 0.0595, 0.7579], ["N", 0.7369, 0.556, 0.8251], ["La", 0.3253, 0.9306, 0.0982], ["O", 0.1892, 0.9736, 0.2712], ["La", 0.5801, 0.0121, 0.9342], ["O", 0.5143, 0.8407, 0.006], ["O", 0.4289, 0.0932, 0.026], ["La", 0.0819, 0.1233, 0.1556], ["O", 0.4494, 0.9155, 0.2525], ["O", 0.5084, 0.4247, 0.2622], ["La", 0.5801, 0.3043, 0.4254], ["O", 0.2404, 0.8093, 0.9175], ["La", 0.3466, 0.3412, 0.6593], ["O", 0.4515, 0.2195, 0.5538], ["O", 0.9293, 0.1594, 0.6548], ["O", 0.6104, 0.3383, 0.0545], ["O", 0.1772, 0.0228, 0.7757], ["La", 0.2982, 0.8589, 0.7239], ["La", 0.781, 0.2317, 0.1215], ["O", 0.921, 0.6724, 0.3902], ["O", 0.404, 0.4594, 0.4976], ["O", 0.9876, 0.8743, 0.7357], ["N", 0.8027, 0.3052, 0.8465], ["La", 0.9891, 0.2097, 0.8701], ["Sc", 0.632, 0.4855, 0.1536], ["N", 0.6409, 0.5694, 0.5198], ["O", 0.6846, 0.0575, 0.0974], ["La", 0.8216, 0.9405, 0.6433], ["Sc", 0.7731, 0.2066, 0.713], ["La", 0.1512, 0.5276, 0.7983], ["N", 0.2028, 0.2163, 0.5383], ["La", 0.853, 0.1474, 0.4217], ["La", 0.3168, 0.8516, 0.3938], ["O", 0.6497, 0.6088, 0.2766], ["La", 0.0791, 0.678, 0.539], ["N", 0.9846, 0.5441, 0.6687], ["La", 0.6094, 0.028, 0.3023], ["La", 0.3892, 0.6646, 0.9447], ["Sc", 0.5312, 0.5483, 0.388], ["O", 0.7092, 0.2971, 0.5889], ["La", 0.5876, 0.3902, 0.8663], ["O", 0.1139, 0.516, 0.1994], ["O", 0.935, 0.3325, 0.4168], ["O", 0.2473, 0.6557, 0.6656], ["O", 0.7818, 0.8337, 0.9216], ["O", 0.6876, 0.021, 0.4994], ["La", 0.9067, 0.6973, 0.7921], ["O", 0.5689, 0.5932, 0.0328], ["O", 0.376, 0.9947, 0.5285], ["O", 0.3297, 0.7255, 0.1287], ["La", 0.1016, 0.0402, 0.5966], ["La", 0.129, 0.6793, 0.0867], ["La", 0.8276, 0.9165, 0.1], ["O", 0.7079, 0.848, 0.2574], ["Sc", 0.339, 0.1439, 0.4495], ["O", 0.1672, 0.719, 0.3503], ["O", 0.4694, 0.754, 0.7629], ["La", 0.7394, 0.7254, 0.4282]]}, "structure_after_r2scan": {"lattice_angstrom": [[11.905, -0.133, 0.131], [-0.133, 12.23, -0.112], [0.131, -0.112, 11.469]], "sites_fractional": [["O", 0.7505, 0.7711, 0.6551], ["La", 0.9416, 0.471, 0.2973], ["O", 0.4492, 0.2558, 0.799], ["O", 0.9375, 0.0529, 0.2585], ["O", 0.9208, 0.9627, 0.4884], ["O", 0.1366, 0.4896, 0.4615], ["O", 0.1448, 0.8658, 0.5143], ["La", 0.2756, 0.5418, 0.335], ["La", 0.0741, 0.9175, 0.9211], ["La", 0.4581, 0.2458, 0.148], ["N", 0.9997, 0.2867, 0.0662], ["N", 0.15, 0.3478, 0.7915], ["La", 0.039, 0.892, 0.3312], ["La", 0.8756, 0.4678, 0.9516], ["O", 0.8051, 0.4514, 0.146], ["N", 0.0098, 0.6161, 0.9365], ["O", 0.9568, 0.0538, 0.9995], ["La", 0.0682, 0.334, 0.5643], ["O", 0.2744, 0.2534, 0.0839], ["La", 0.6438, 0.7127, 0.848], ["La", 0.4503, 0.6224, 0.6126], ["O", 0.4413, 0.5021, 0.7741], ["O", 0.1945, 0.0351, 0.0251], ["N", 0.7157, 0.2151, 0.3025], ["O", 0.0187, 0.8405, 0.1257], ["La", 0.5426, 0.7445, 0.1932], ["N", 0.4552, 0.1647, 0.3266], ["O", 0.2406, 0.5586, 0.9704], ["La", 0.3127, 0.1367, 0.894], ["O", 0.4328, 0.0034, 0.8003], ["La", 0.1661, 0.392, 0.0335], ["La", 0.7904, 0.4856, 0.6175], ["La", 0.5196, 0.092, 0.6455], ["N", 0.4346, 0.6726, 0.3874], ["O", 0.6838, 0.0717, 0.7678], ["N", 0.7413, 0.5483, 0.8188], ["La", 0.3319, 0.922, 0.1051], ["O", 0.2103, 0.9667, 0.2782], ["La", 0.5912, 0.9902, 0.9375], ["O", 0.5133, 0.827, 0.0053], ["O", 0.4423, 0.0783, 0.0366], ["La", 0.0901, 0.1319, 0.1582], ["O", 0.4578, 0.9056, 0.2634], ["O", 0.5201, 0.416, 0.2627], ["La", 0.5687, 0.2947, 0.4297], ["O", 0.245, 0.8115, 0.918], ["La", 0.3439, 0.3551, 0.6732], ["O", 0.4152, 0.2203, 0.5555], ["O", 0.9194, 0.1603, 0.6551], ["O", 0.6154, 0.339, 0.0432], ["O", 0.1824, 0.0245, 0.7807], ["La", 0.3095, 0.8655, 0.7274], ["La", 0.7839, 0.2328, 0.1073], ["O", 0.9139, 0.6411, 0.394], ["O", 0.4131, 0.4565, 0.4978], ["O", 0.9747, 0.8908, 0.7409], ["N", 0.8197, 0.2899, 0.8646], ["La", 0.9946, 0.2058, 0.8699], ["Sc", 0.636, 0.4829, 0.1445], ["N", 0.6501, 0.5708, 0.5186], ["O", 0.6932, 0.0539, 0.1014], ["La", 0.8049, 0.9483, 0.6541], ["Sc", 0.7687, 0.211, 0.7221], ["La", 0.1441, 0.5518, 0.7877], ["N", 0.1601, 0.1817, 0.4882], ["La", 0.8537, 0.1495, 0.4227], ["La", 0.3206, 0.8387, 0.3981], ["O", 0.6552, 0.6071, 0.2696], ["La", 0.078, 0.6714, 0.5211], ["N", 0.9775, 0.5747, 0.6712], ["La", 0.6089, 0.0308, 0.3028], ["La", 0.394, 0.6626, 0.946], ["Sc", 0.5408, 0.5421, 0.3862], ["O", 0.6678, 0.3138, 0.6434], ["La", 0.5928, 0.396, 0.8497], ["O", 0.1165, 0.505, 0.1977], ["O", 0.9078, 0.3531, 0.4555], ["O", 0.2526, 0.6765, 0.6494], ["O", 0.7605, 0.8456, 0.9281], ["O", 0.6787, 0.06, 0.5085], ["La", 0.9058, 0.7093, 0.7937], ["O", 0.5642, 0.5845, 0.0297], ["O", 0.3685, 0.9895, 0.5394], ["O", 0.3325, 0.7207, 0.1351], ["La", 0.087, 0.0276, 0.6027], ["La", 0.1311, 0.6789, 0.101], ["La", 0.8344, 0.92, 0.1077], ["O", 0.7105, 0.8517, 0.2666], ["Sc", 0.3234, 0.1267, 0.4438], ["O", 0.1731, 0.7059, 0.334], ["O", 0.4693, 0.7557, 0.759], ["La", 0.7447, 0.7204, 0.4278]]}, "run_times": ["r²SCAN and HSE06 on the channel's crystal in our DFT code (8 atoms): 8 s on 16 vCPUs (Intel Xeon).", "melt, quench and vibrations of the glass with PET-MAD, 6 runs (92 atoms): 1,493 to 1,580 s each on 4 vCPUs (AMD EPYC).", "r²SCAN relaxation of the glass in our DFT code, 6 runs (92 atoms): 249 to 747 s each on 16 vCPUs (AMD EPYC, Intel Xeon).", "levels of the glass in our DFT code, once with HSE06 and twice with dielectric-dependent PBE0, 6 runs (92 atoms): 270 to 1,005 s each on 16 vCPUs (AMD EPYC, Intel Xeon).", "melt and quench of the insulator on the channel with PET-MAD, 10 runs (271 atoms): 1,049 to 1,823 s each on 16 vCPUs (AMD EPYC).", "r²SCAN relaxation of the stack in our DFT code, 10 runs (367 atoms): 243 to 1,131 s each on 16 vCPUs (AMD EPYC, Intel Xeon)."]}